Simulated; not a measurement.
{"material": "amorphous Ga₂₉Sb₁₈Se₂₉S₂₄", "nominal_atomic_percent": {"Ga": 29.0, "S": 24.0, "Sb": 18.0, "Se": 29.0}, "how_its_cells_were_made": "A learned potential (a NEP) cooled 6 melts of about 100 atoms (starting temperature 1200 K) at 0.7 K/ps, under 0.3 GPa, and another, PET-MAD, annealed them. VASP, in r²SCAN+rVV10 without spin, then relaxed each glass's atoms and volume at 0 K. The melts were cooled under a load, which was chosen to bring six trial glasses near their measured densities. So fast a quench leaves more disorder than a real glass has, and the composition may really crystallise or unmix.", "cell": "Number 5 of 6. One cell's values scatter about the glass's.", "atoms_in_the_cell": {"Ga": 28, "S": 23, "Sb": 18, "Se": 28}, "structure": {"method": "A learned potential's quench, last relaxed in r²SCAN+rVV10 by our DFT code.", "cubic_cell_side_angstrom": 13.579, "positions_angstrom": {"Ga": [[8.86, 9.08, 13.06], [1.41, 8.45, 12.97], [3.93, 0.44, 2.9], [7.51, 9.0, 1.51], [4.71, 4.44, 1.99], [7.11, 13.41, 11.7], [12.23, 9.64, 0.67], [7.24, 1.67, 1.34], [10.87, 12.31, 11.65], [12.78, 4.59, 4.0], [6.39, 6.95, 4.29], [11.21, 2.6, 1.7], [2.29, 12.31, 5.7], [10.03, 6.95, 13.0], [12.49, 6.45, 7.15], [1.32, 2.63, 1.34], [3.39, 2.0, 6.82], [2.73, 5.82, 8.2], [1.77, 10.87, 2.4], [2.95, 6.04, 11.78], [12.89, 2.44, 11.79], [12.47, 0.74, 4.59], [0.75, 3.53, 7.25], [13.12, 5.58, 0.6], [10.76, 4.51, 9.52], [5.32, 12.99, 8.08], [4.05, 7.65, 1.63], [7.41, 10.2, 5.29]], "S": [[6.68, 2.02, 12.65], [13.05, 10.85, 2.45], [0.87, 4.72, 2.25], [3.08, 8.33, 11.43], [11.94, 2.6, 9.81], [8.3, 9.63, 10.85], [11.84, 3.8, 13.35], [3.59, 2.45, 1.7], [13.43, 9.88, 12.42], [5.24, 9.58, 1.61], [10.53, 5.4, 7.45], [2.79, 10.62, 4.35], [0.34, 5.31, 8.58], [3.33, 11.95, 7.7], [7.79, 7.03, 2.59], [2.74, 0.84, 4.87], [12.87, 2.89, 5.6], [0.71, 6.31, 12.37], [9.16, 0.04, 10.84], [5.37, 12.72, 10.38], [11.71, 7.31, 1.15], [3.51, 4.74, 10.08], [1.94, 8.55, 1.6]], "Sb": [[9.09, 2.82, 12.18], [9.3, 2.58, 5.53], [5.9, 8.73, 11.2], [0.44, 11.62, 9.09], [10.26, 8.75, 4.2], [1.49, 12.53, 11.62], [5.78, 6.02, 8.0], [2.78, 8.32, 7.35], [2.94, 1.3, 10.61], [5.48, 8.93, 8.21], [9.93, 0.03, 4.36], [9.12, 7.59, 9.46], [9.56, 12.56, 7.11], [12.98, 9.74, 5.01], [6.43, 2.67, 4.85], [7.11, 5.86, 10.64], [0.82, 8.77, 9.37], [4.82, 10.78, 12.88]], "Se": [[12.82, 0.06, 12.5], [13.38, 12.44, 5.89], [9.56, 0.98, 1.1], [5.44, 8.96, 5.1], [1.45, 1.44, 8.31], [12.33, 8.79, 7.65], [9.17, 9.13, 6.49], [10.3, 11.01, 0.11], [6.31, 0.29, 3.15], [9.19, 1.4, 7.85], [10.63, 4.43, 3.05], [4.1, 6.18, 3.56], [2.71, 12.77, 1.27], [1.59, 2.91, 12.42], [8.63, 10.63, 3.18], [7.02, 3.83, 2.45], [6.91, 12.05, 0.05], [11.19, 6.59, 10.82], [7.31, 5.43, 5.91], [8.49, 5.11, 13.37], [2.81, 4.25, 6.18], [5.49, 1.8, 7.82], [11.52, 11.22, 9.68], [4.65, 5.91, 13.57], [13.16, 1.15, 2.19], [13.44, 6.64, 4.96], [6.97, 12.39, 6.31], [8.4, 3.74, 9.73]]}}, "density": {"method": "The volume that VASP's r²SCAN+rVV10 gave after the learned potential's quench.", "known_error": "It was about 4% under the measured density in 32 chalcogenide glasses and films.", "g_per_cm3": 4.7}, "thermal_conductivity": {"method": "Calculated by the harmonic theory of Allen and Feldman, in r²SCAN+rVV10 without spin, by our plane-wave PAW DFT code. That relaxed the cell's atoms again at its volume, to 0.003 eV/Å, and found its force constants by perturbation theory, at 420 eV and Γ. They were interpolated to 4×4×4 wavevectors, with the long-ranged forces of the Born charges. A mode's diffusivity sums its couplings to the others by the heat flux, and we gave that sum's delta function a Gaussian's standard deviation of 0.51 meV, which is four spacings of the lower half of the modes. The modes have Bose–Einstein statistics, and the structure is frozen at every temperature. Anharmonicity, the long free paths of sound waves, any electrons' heat and a film's interfaces are left out.", "known_error": "It usually reads low, and it failed its check on changes. For about 35 chalcogenide glasses and films at room temperature, it gave a median of about 0.75 of the measured value, and 0.6 to 1.15 for eight in ten. Most bulk selenides read about 0.7, as did Ge₂Sb₂Te₅, the best-measured film, while one laboratory's films and two Te-rich glasses mostly read high. It followed the changes among bulk Ge–Ga–Se glasses, but among like tellurides it did worse than assuming none. Other temperatures are unchecked, and many such glasses soften or crystallise below 600 K.", "at_300_k_w_per_m_k": 0.223, "along_x_y_and_z_at_300_k_w_per_m_k": [0.217, 0.221, 0.232], "by_temperature_w_per_m_k": {"100 K": 0.191, "150 K": 0.209, "200 K": 0.217, "250 K": 0.221, "300 K": 0.223, "400 K": 0.226, "500 K": 0.227, "600 K": 0.228}}, "dielectric_response": {"method": "Perturbation theory in r²SCAN+rVV10 by our DFT code, on one shifted k-point, with the ions' part from the harmonic modes at Γ. One soft mode can dominate that part in a cell.", "known_error": "These weren't checked against measurements, and defect levels in a quenched cell's gap can inflate them. In 99 chalcogenide cells the electronic constant was a median 6% above that of a method in VASP, and the static one 9%. In this cell, the program warned that the k-points may be too few for this response.", "electronic_dielectric_constant": 9.68, "static_dielectric_constant": 20.4, "mean_born_charges_e": {"Ga": 2.73, "S": -2.3, "Sb": 1.81, "Se": -2.0}}, "run_times": ["r²SCAN+rVV10 relaxation, perturbation theory with a field and Allen–Feldman sums in our DFT code (97 atoms): 2,660 s on 16 vCPUs (AMD EPYC)."]}